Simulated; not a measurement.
{"material": "amorphous SiO₂/largely crystalline HfO₂ with an oxide layer of 50% Al and 50% La", "family": "dipole layers between amorphous silica and largely crystalline hafnia", "design": {"dopant": "Al", "codopant": "La", "share": 50}, "added_cations_1e14_per_cm2": {"Al": 3.63, "La": 3.63}, "method": "Learned potentials made this structure. NEP89 quenched the two films, and PET-MAD relaxed them, and then, with every mass set to 25 u, melted the middle of the stack at 5000 K, held it at 3200 K for 4.5 ps, cooled it to 1400 K in 9 ps and then to 100 K, and relaxed it. r²SCAN at 500 eV (PAW, Γ point, dipole correction) then relaxed it for up to 12 steps, towards 0.12 eV/Å. Atoms tagged 0 stayed where the potentials put them, and those tagged 2 moved as one body. The undoped stacks' and crystalline oxides' values were calculated beforehand in the DFT code, with the same PAW files. A threshold shift is the vacuum step of a blank, which is the same stack with a layer of HfO₂, less this stack's.", "check_against_measurements": "This method missed its check: for six elements, differences between mean shifts were 0.32 V off, where 0.25 was allowed and predicting no change gives 0.44. That supports a large change's direction, and not its size. The other quantities are unchecked. Measured with Al alone, in other stacks: +40 mV for each 10¹⁴/cm² (Suarez-Segovia et al., IEEE Electron Device Letters), and +0.12 V for 0.56 nm of its oxide (Zheng et al., IEEE Transactions on Electron Devices, 2022).", "limits": "There is no silicon channel, gate metal or fixed charge, and the layer was put at the interface by hand. The potentials have no explicit long-range electrostatics. PET-MAD's energies favour large dipoles more than r²SCAN's do, so it probably exaggerates differences between layers. The slab's free faces can set its gap. The melt's height is fixed by an assumed volume for each oxide, which the added thickness mostly repeats.", "note": "This is one small glass. Its step scatters from glass to glass by 0.6 to 1.2 V, depending on the layer, so only the mean of many is a prediction. A state's shares are as the DFT code divides it among the atoms, and another division would give other shares.", "zero_of_the_shifts": "The blank only adds HfO₂ to HfO₂, which should shift nothing, yet its vacuum step lies 0.26 ± 0.05 V from that of the stack with no layer, for an unknown cause. So the zero of these shifts is unsure by about that much, and those from the blank were mostly more negative than the measured ones.", "threshold_shift_of_all_cells_V": {"mean": -0.405, "standard_error": 0.08, "cells": 128, "mean_from_the_stack_with_no_layer": -0.14}, "r2SCAN": {"vacuum_step_hafnia_less_silica_eV": -1.44, "slab_gap_eV": 4.372, "highest_filled_state_shares": {"O": 0.93, "Si": 0.03, "Hf": 0.0, "La": 0.03, "Al": 0.0}, "lowest_empty_state_shares": {"O": 0.41, "Si": 0.0, "Hf": 0.59, "La": 0.0, "Al": 0.0}, "threshold_shift_V": -0.466, "largest_force_left_eV_per_angstrom": 0.119, "dopants": {"Al": {"effective_coordination_number": 4.46, "oxygen_bond_angstrom": 1.809, "share_of_its_oxygens_on_Si": 0.33, "share_of_its_oxygens_on_Hf": 0.56}, "La": {"effective_coordination_number": 4.26, "oxygen_bond_angstrom": 2.341, "share_of_its_oxygens_on_Si": 0.53, "share_of_its_oxygens_on_Hf": 0.47}}, "Si_O_Si_bridges": 41, "oxygens_on_one_Si": 14, "O_O_bonds": 0}, "structure_from_the_learned_potentials": {"cell_angstrom": [10.5, 10.5, 29.0], "elements": "O O O O O Si O Si O O O O Si O Si O Si O Si O O O O Si O Si Si Si O Si O O O Si O Si Si O Si Si O O Si O O Si O Si O O O O O O O Si Si O O O O Si O O O O O O Si O O Si O Hf O O O O Hf Hf O O Hf O O Hf O O Hf O Hf O O O O O Hf O Hf O O O O O O O Hf O O O Hf Hf Hf O O Hf O Hf Hf O O O Hf Hf Hf O O O O O O Hf Hf Hf O O Hf O O O O O O Hf La Al O O Al O O O La O O O Al Al O O O La O La", "tags": "00010111010101100110000000010110111000000010110111001100010111111011110112222121121122112121222212112222122121122112121222111122211211121111121211111111111111111111", "positions_angstrom": [[1.98, 3.914, 7.936], [7.871, 2.614, 8.053], [5.545, 5.747, 6.558], [5.02, 7.84, 10.239], [4.013, 0.08, 5.977], [7.019, 1.389, 13.019], [5.442, 5.129, 10.618], [0.447, 3.86, 13.433], [9.98, 6.447, 5.176], [8.368, 1.195, 13.91], [4.756, 4.007, 8.325], [8.64, 1.279, 10.154], [0.583, 4.335, 8.665], [7.25, 9.467, 9.796], [4.852, 6.539, 11.28], [0.914, 9.46, 8.915], [7.845, 2.907, 6.438], [1.53, 3.081, 12.469], [3.214, 1.177, 9.735], [8.814, 4.104, 5.917], [8.344, 1.584, 5.603], [6.611, 7.559, 8.235], [1.002, 4.284, 5.522], [5.262, 9.753, 6.594], [1.362, 9.98, 6.401], [8.335, 0.04, 6.125], [10.143, 5.045, 6.016], [1.843, 3.47, 10.936], [5.351, 8.254, 5.97], [7.496, 5.176, 14.75], [5.205, 0.479, 16.303], [2.798, 0.661, 8.229], [9.608, 3.699, 12.519], [8.172, 10.363, 10.832], [5.726, 0.999, 13.893], [9.176, 7.733, 5.814], [5.084, 4.227, 6.756], [10.095, 8.07, 7.111], [2.203, 3.553, 6.348], [0.196, 9.522, 7.466], [6.27, 3.27, 6.188], [4.989, 9.603, 8.18], [4.482, 1.109, 14.929], [9.394, 0.018, 7.38], [1.903, 2.057, 10.178], [4.598, 3.826, 9.915], [2.123, 1.965, 6.042], [5.062, 6.92, 14.238], [9.441, 9.714, 11.563], [6.98, 2.882, 12.408], [6.756, 10.362, 6.465], [8.835, 9.25, 5.196], [5.552, 7.01, 12.682], [7.012, 0.242, 11.905], [10.26, 2.956, 8.838], [2.582, 0.539, 6.63], [6.294, 7.138, 6.687], [3.311, 10.412, 10.709], [7.734, 7.048, 6.006], [8.287, 6.134, 15.802], [8.224, 3.916, 10.416], [8.101, 4.02, 12.076], [7.736, 5.283, 13.081], [3.254, 6.554, 11.588], [3.273, 4.15, 10.752], [10.331, 5.324, 7.618], [4.563, 2.16, 9.95], [0.913, 4.674, 10.226], [8.747, 2.692, 9.407], [8.782, 1.236, 16.435], [3.7, 4.014, 5.939], [5.979, 8.694, 9.184], [6.974, 2.327, 18.221], [1.812, 7.379, 22.297], [5.309, 0.696, 23.824], [0.061, 1.009, 21.998], [5.308, 3.503, 23.762], [1.875, 4.888, 19.659], [8.812, 2.129, 22.292], [5.314, 1.061, 18.34], [9.827, 9.423, 15.048], [1.809, 0.696, 23.819], [3.651, 3.828, 19.701], [1.483, 8.174, 12.631], [5.313, 8.756, 23.77], [5.312, 7.38, 22.301], [5.179, 8.246, 15.17], [5.261, 10.122, 19.77], [3.562, 10.045, 23.396], [0.259, 10.256, 17.93], [0.063, 10.047, 23.394], [7.048, 5.204, 18.453], [3.561, 1.01, 22.004], [8.812, 5.944, 23.822], [5.307, 5.942, 23.824], [7.065, 8.788, 21.819], [1.813, 1.116, 18.593], [0.061, 6.262, 22.002], [8.79, 1.193, 18.408], [8.886, 10.204, 19.826], [1.81, 5.943, 23.817], [3.561, 6.263, 22.002], [1.808, 3.503, 23.757], [7.061, 6.264, 22.009], [7.751, 3.649, 15.158], [3.555, 3.533, 21.807], [0.059, 4.792, 23.386], [5.269, 2.348, 20.108], [0.061, 8.783, 21.816], [7.07, 10.36, 18.065], [0.137, 3.761, 19.681], [3.557, 4.793, 23.388], [5.31, 2.129, 22.295], [8.789, 2.631, 20.092], [5.341, 4.876, 20.229], [7.063, 10.046, 23.4], [3.545, 2.462, 18.134], [1.81, 2.128, 22.288], [7.093, 8.956, 19.603], [1.814, 8.754, 23.766], [8.81, 3.505, 23.76], [0.056, 3.534, 21.803], [2.005, 6.412, 18.29], [3.542, 9.168, 16.229], [0.033, 8.911, 19.655], [8.784, 7.646, 20.022], [7.059, 3.537, 21.809], [7.061, 1.014, 22.01], [8.813, 8.755, 23.774], [0.14, 2.307, 18.282], [1.71, 8.713, 15.969], [7.059, 4.794, 23.393], [6.936, 3.661, 19.715], [3.525, 8.972, 19.697], [1.076, 5.337, 13.559], [8.816, 0.697, 23.821], [8.538, 6.571, 17.795], [1.892, 2.392, 20.18], [5.204, 7.582, 20.174], [6.664, 7.55, 18.193], [9.694, 5.153, 18.749], [3.57, 8.787, 21.814], [1.849, 7.638, 20.159], [8.812, 7.382, 22.302], [3.602, 4.523, 15.974], [5.564, 6.222, 18.97], [0.332, 7.6, 18.029], [1.792, 10.171, 19.981], [8.957, 2.391, 15.134], [3.454, 7.87, 17.96], [3.388, 10.382, 17.963], [1.733, 5.341, 16.73], [0.422, 10.08, 13.307], [3.277, 0.043, 14.711], [3.959, 2.589, 15.034], [4.072, 5.383, 18.22], [2.183, 6.621, 13.083], [0.047, 8.91, 16.642], [3.493, 6.468, 14.307], [8.812, 8.52, 17.168], [0.093, 2.98, 14.745], [2.245, 8.529, 10.366], [5.882, 5.646, 14.913], [7.541, 9.743, 15.708]]}, "structure_after_r2SCAN": {"cell_angstrom": [10.5, 10.5, 29.0], "elements": "O O O O O Si O Si O O O O Si O Si O Si O Si O O O O Si O Si Si Si O Si O O O Si O Si Si O Si Si O O Si O O Si O Si O O O O O O O Si Si O O O O Si O O O O O O Si O O Si O Hf O O O O Hf Hf O O Hf O O Hf O O Hf O Hf O O O O O Hf O Hf O O O O O O O Hf O O O Hf Hf Hf O O Hf O Hf Hf O O O Hf Hf Hf O O O O O O Hf Hf Hf O O Hf O O O O O O Hf La Al O O Al O O O La O O O Al Al O O O La O La", "tags": "00010111010101100110000000010110111000000010110111001100010111111011110112222121121122112121222212112222122121122112121222111122211211121111121211111111111111111111", "positions_angstrom": [[1.98, 3.914, 7.936], [7.871, 2.614, 8.053], [5.545, 5.747, 6.558], [5.02, 7.871, 10.195], [4.013, 0.08, 5.977], [6.803, 1.515, 12.775], [5.429, 5.167, 10.572], [0.318, 3.836, 13.321], [9.98, 6.447, 5.176], [8.105, 1.362, 13.716], [4.756, 4.007, 8.325], [8.635, 1.346, 10.172], [0.583, 4.335, 8.665], [7.285, 9.49, 9.712], [4.826, 6.568, 11.211], [0.914, 9.46, 8.915], [7.845, 2.907, 6.438], [1.329, 2.972, 12.369], [3.26, 1.189, 9.715], [8.814, 4.104, 5.917], [8.344, 1.584, 5.603], [6.611, 7.559, 8.235], [1.002, 4.284, 5.522], [5.262, 9.753, 6.594], [1.362, 9.98, 6.401], [8.335, 0.04, 6.125], [10.143, 5.045, 6.016], [1.848, 3.434, 10.918], [5.351, 8.254, 5.97], [7.302, 5.32, 14.566], [4.784, 0.642, 15.96], [2.798, 0.661, 8.229], [9.426, 3.782, 12.493], [8.127, 10.417, 10.784], [5.472, 1.143, 13.597], [9.176, 7.733, 5.814], [5.084, 4.227, 6.756], [10.095, 8.07, 7.111], [2.203, 3.553, 6.348], [0.196, 9.522, 7.466], [6.27, 3.27, 6.188], [4.989, 9.603, 8.18], [4.148, 1.218, 14.519], [9.394, 0.018, 7.38], [1.941, 2.063, 10.106], [4.602, 3.822, 9.924], [2.123, 1.965, 6.042], [4.882, 7.018, 14.144], [9.34, 9.753, 11.559], [6.784, 3.012, 12.165], [6.756, 10.362, 6.465], [8.835, 9.25, 5.196], [5.441, 7.12, 12.619], [6.859, 0.312, 11.729], [10.26, 2.956, 8.838], [2.582, 0.539, 6.63], [6.294, 7.138, 6.687], [3.386, 10.442, 10.701], [7.734, 7.048, 6.006], [8.057, 6.375, 15.545], [8.211, 4.016, 10.306], [7.962, 4.127, 11.938], [7.547, 5.4, 12.904], [3.22, 6.531, 11.45], [3.321, 4.06, 10.885], [10.331, 5.324, 7.618], [4.606, 2.16, 9.914], [0.964, 4.672, 10.211], [8.743, 2.732, 9.39], [8.502, 1.334, 16.184], [3.7, 4.014, 5.939], [6.0, 8.714, 9.161], [6.601, 2.518, 17.87], [1.445, 7.552, 21.948], [4.942, 0.869, 23.475], [-0.306, 1.183, 21.649], [4.941, 3.676, 23.413], [1.524, 5.044, 19.336], [8.445, 2.302, 21.943], [4.948, 1.231, 18.015], [9.428, 9.452, 14.809], [1.442, 0.87, 23.47], [3.297, 4.0, 19.362], [1.402, 8.131, 12.432], [4.946, 8.93, 23.422], [4.945, 7.553, 21.952], [4.968, 8.382, 15.019], [4.89, 10.285, 19.44], [3.195, 10.218, 23.047], [-0.052, 10.403, 17.636], [-0.304, 10.22, 23.045], [6.726, 5.403, 18.158], [3.194, 1.184, 21.655], [8.445, 6.117, 23.473], [4.94, 6.116, 23.475], [6.698, 8.961, 21.47], [1.448, 1.273, 18.265], [-0.306, 6.436, 21.653], [8.409, 1.361, 18.126], [8.526, 10.371, 19.52], [1.443, 6.116, 23.468], [3.194, 6.436, 21.653], [1.441, 3.677, 23.408], [6.694, 6.437, 21.66], [7.62, 3.822, 15.012], [3.188, 3.706, 21.458], [-0.308, 4.966, 23.038], [4.904, 2.516, 19.754], [-0.306, 8.957, 21.467], [6.677, 10.561, 17.748], [-0.211, 3.916, 19.347], [3.19, 4.966, 23.039], [4.943, 2.302, 21.946], [8.421, 2.807, 19.76], [4.985, 5.042, 19.892], [6.696, 10.219, 23.051], [3.188, 2.664, 17.758], [1.443, 2.301, 21.939], [6.738, 9.134, 19.248], [1.447, 8.928, 23.417], [8.443, 3.678, 23.412], [-0.311, 3.707, 21.454], [1.668, 6.544, 17.954], [3.238, 9.347, 15.925], [-0.331, 9.068, 19.307], [8.435, 7.795, 19.693], [6.692, 3.71, 21.46], [6.694, 1.187, 21.662], [8.446, 8.929, 23.425], [-0.226, 2.461, 17.967], [1.354, 9.04, 15.611], [6.692, 4.967, 23.044], [6.579, 3.837, 19.371], [3.156, 9.137, 19.36], [1.059, 5.271, 13.398], [8.449, 0.87, 23.472], [8.22, 6.772, 17.544], [1.549, 2.558, 19.834], [4.816, 7.74, 19.828], [6.294, 7.726, 17.869], [9.368, 5.328, 18.45], [3.203, 8.96, 21.465], [1.476, 7.803, 19.805], [8.445, 7.556, 21.953], [3.237, 4.54, 15.686], [5.214, 6.393, 18.638], [-0.003, 7.732, 17.657], [1.441, 10.348, 19.672], [8.755, 2.506, 14.923], [3.07, 8.047, 17.597], [3.04, 10.554, 17.647], [1.394, 5.461, 16.414], [0.395, 10.017, 13.257], [3.026, 0.068, 14.249], [3.54, 2.67, 14.559], [3.712, 5.564, 17.895], [2.084, 6.597, 12.881], [-0.309, 9.066, 16.371], [3.312, 6.586, 14.18], [8.462, 8.781, 17.057], [-0.054, 2.992, 14.65], [2.348, 8.564, 10.264], [5.674, 5.719, 14.786], [7.224, 9.889, 15.407]]}, "run_times": ["melt and quench of 2 cells with the learned potential PET-MAD, 64 runs (164 atoms): 2,289 to 4,539 s each on 4 vCPUs (AMD EPYC, Intel Xeon).", "r²SCAN relaxation, 128 runs (164 atoms): 127 to 995 s each on 16 vCPUs (AMD EPYC, Intel Xeon).", "HSE06 single point, 4 runs (164 atoms): 463 to 758 s each on 16 vCPUs (AMD EPYC)."]}